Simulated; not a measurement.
{"formula": "Ti", "space_group": "P6_3/mmc", "property": "orbital make-up of the electronic states", "method": {"name": "r²SCAN, with Löwdin's projections of the states", "program": "our DFT code", "known_error": "In our tests on 61 crystals, our DFT code and VASP agreed within 0.05 eV on a centre and 1 point on a share nine times in ten, but another choice of orbitals often changes a share by 10 to 60% of itself, and typically moves a centre by 0.1 eV, or by 0.3 for an early metal's d and 0.7 for a metal's p."}, "notes": ["Our DFT code projects the states on free atoms' orbitals, made orthogonal by Löwdin's method, and our own script averages over energy, so counts and shares are approximate.", "A shell's centre is the mean energy of the middle 80% of its filled states, over all its element's atoms, and its marks are the means around their 10% and 90% points. Its count includes its share of the bonds, so a formally empty shell has one too.", "Energies are from the Fermi level, and states are counted down to −17 eV. A shell may have gaps between its marks, so its centre is a mean and needn't be a level. Weight in a distant band can pull a mark far out, and the centre too.", "Densities of states are of both spins, and are converged to about 5%, except beside narrow peaks and in dips. Those at the Fermi level are averaged over about 0.1 eV, so beside a steep edge they take in its tail.", "The rest of the states lies in shells that aren't named, such as most elements' outer s, or in no orbital, as between the atoms. Most metals' empty p shells aren't projected on, so their neighbours' counts and shares take in part of that weight.", "The remaining notes are on the crystal's structure and ground state.", "A crystal with this formula and space group has been made, but this one began from another, predicted structure, and needn't have the same arrangement of atoms."], "caution": "The crystal's structure or ground state is in some doubt; see the notes after the results.", "values": {"filled_shells": {"Ti 3d": {"electrons_per_atom": 2.9, "centre_eV": -1.3, "lower_mark_eV": -2.6, "upper_mark_eV": -0.3}}, "states_at_the_fermi_level_per_eV_per_atom": 1.21, "mean_states_per_eV_per_atom_in_ranges_from_the_fermi_level": {"−1.5 to 0 eV": 1.33, "−0.3 to 0 eV": 1.03, "0 to 0.3 eV": 1.71, "0 to 1.5 eV": 1.76}, "shares_at_the_fermi_level_percent": {"Ti 3d": 91, "the rest": 9}, "states_at_the_fermi_level_per_eV_per_atom_of_its_element": {"Ti 3d": 1.1}}, "structure": {"cell": {"a": 2.93, "c": 9.382}, "sites": [["Ti", "2a", 0, 0, 0], ["Ti", "2c", "1/3", "2/3", 0.25]], "relaxed_in": "r²SCAN", "starting_structure": "a calculated one from the Alexandria database"}, "ground_state": {"method": "r²SCAN", "program": "our DFT code", "energy_above_hull_meV_per_atom": 68, "magnetic_order": "ferrimagnetic", "kind_of_order_is_decided_in_this_method": false}, "notes_on_the_results": {"notes": ["Within 1.5 eV of the Fermi level the density of states, per eV and atom and averaged over about 0.1 eV, is highest (2.41) at +1.15 eV. Within 1.5 eV of the Fermi level it is lowest (0.99) at −0.15 eV.", "The remaining notes are on the crystal's structure and ground state.", "The crystal lies 68 meV per atom above another structure of this formula, one from the Materials Project in space group P6/mmm.", "The magnetic order is undecided, since the lowest states are too close to rank with confidence. DFT often gives a metal weak moments that the real one lacks, so this one's may not be real."]}, "run_times": {"this_property": ["Our DFT code, r²SCAN single point with density of states (4 atoms, 784 k-points, 4,732-point k-mesh for the density of states, spin-polarised): 47 s on 4 vCPUs (AMD EPYC)."]}}